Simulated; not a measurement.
{"formula": "C32H30Fe2N4O2", "space_group": "P-1", "property": "electric field gradients and quadrupole couplings", "method": {"name": "r²SCAN+rVV10", "program": "dft", "known_error": "In our tests on 74 crystals, 83 quadrupole couplings of various elements lay typically 10% from the measured ones, and within 25% four times in five, though small ones can be far off."}, "notes": ["The gradients are for atoms at rest. Vzz is the tensor's principal value of largest size. A coupling is the size of eQVzz/h, for the isotope's tabulated quadrupole moment Q (Stone, IAEA, INDC(NDS)-0833, 2021). A site's number counts its element's sites in the structure's order.", "Our tests had no ²H, and no ¹⁴N in a molecule. Where water or a CH₃, NH₃ or NH₄ group turns, a measured coupling is an average, and can be far smaller.", "The remaining notes are on the crystal's structure and ground state.", "In a crystal of molecules, the gap in r²SCAN+rVV10 was typically 35 to 45% narrower than by G₀W₀ in our tests."], "caution": "Some of these results are doubtful; see the notes after them.", "values": {"sites": {"N1": {"Vzz_1e21_V_per_m2": 8.6, "asymmetry": 0.94, "Vzz_axis": "at 56° to its shortest bond (to C)", "isotope": "14N", "quadrupole_coupling_size_MHz": 4.25, "highest_NQR_line_MHz": 4.18}, "N2": {"Vzz_1e21_V_per_m2": -6.45, "asymmetry": 0.51, "Vzz_axis": "at 90° to its shortest bond (to N)", "isotope": "14N", "quadrupole_coupling_size_MHz": 3.19, "highest_NQR_line_MHz": 2.8}, "H1": {"Vzz_1e21_V_per_m2": 3.01, "asymmetry": 0.07, "isotope": "2H", "quadrupole_coupling_size_MHz": 0.208, "highest_NQR_line_MHz": 0.159}, "H2": {"Vzz_1e21_V_per_m2": 3.01, "asymmetry": 0.07, "isotope": "2H", "quadrupole_coupling_size_MHz": 0.208, "highest_NQR_line_MHz": 0.159}, "H3": {"Vzz_1e21_V_per_m2": 2.77, "asymmetry": 0.03, "isotope": "2H", "quadrupole_coupling_size_MHz": 0.192, "highest_NQR_line_MHz": 0.145}, "H4": {"Vzz_1e21_V_per_m2": 3.0, "asymmetry": 0.07, "isotope": "2H", "quadrupole_coupling_size_MHz": 0.207, "highest_NQR_line_MHz": 0.159}, "H5": {"Vzz_1e21_V_per_m2": 2.79, "asymmetry": 0.03, "isotope": "2H", "quadrupole_coupling_size_MHz": 0.193, "highest_NQR_line_MHz": 0.146}, "H6": {"Vzz_1e21_V_per_m2": 2.99, "asymmetry": 0.06, "isotope": "2H", "quadrupole_coupling_size_MHz": 0.206, "highest_NQR_line_MHz": 0.158}, "H7": {"Vzz_1e21_V_per_m2": 2.98, "asymmetry": 0.07, "isotope": "2H", "quadrupole_coupling_size_MHz": 0.206, "highest_NQR_line_MHz": 0.158}, "H8": {"Vzz_1e21_V_per_m2": 2.99, "asymmetry": 0.07, "isotope": "2H", "quadrupole_coupling_size_MHz": 0.207, "highest_NQR_line_MHz": 0.158}, "H9": {"Vzz_1e21_V_per_m2": 2.97, "asymmetry": 0.06, "isotope": "2H", "quadrupole_coupling_size_MHz": 0.205, "highest_NQR_line_MHz": 0.157}, "H10": {"Vzz_1e21_V_per_m2": 2.78, "asymmetry": 0.03, "isotope": "2H", "quadrupole_coupling_size_MHz": 0.192, "highest_NQR_line_MHz": 0.146}, "H11": {"Vzz_1e21_V_per_m2": 2.99, "asymmetry": 0.04, "isotope": "2H", "quadrupole_coupling_size_MHz": 0.206, "highest_NQR_line_MHz": 0.157}, "H12": {"Vzz_1e21_V_per_m2": 2.98, "asymmetry": 0.04, "isotope": "2H", "quadrupole_coupling_size_MHz": 0.206, "highest_NQR_line_MHz": 0.157}, "H13": {"Vzz_1e21_V_per_m2": 2.81, "asymmetry": 0.03, "isotope": "2H", "quadrupole_coupling_size_MHz": 0.194, "highest_NQR_line_MHz": 0.147}, "H14": {"Vzz_1e21_V_per_m2": 2.72, "asymmetry": 0.06, "isotope": "2H", "quadrupole_coupling_size_MHz": 0.188, "highest_NQR_line_MHz": 0.144}, "H15": {"Vzz_1e21_V_per_m2": 2.99, "asymmetry": 0.05, "isotope": "2H", "quadrupole_coupling_size_MHz": 0.207, "highest_NQR_line_MHz": 0.158}, "Fe": {"Vzz_1e21_V_per_m2": 11.5, "asymmetry": 0.04}, "C1": {"Vzz_1e21_V_per_m2": 0.89, "asymmetry": 0.57}, "C2": {"Vzz_1e21_V_per_m2": 2.05, "asymmetry": 0.54}, "C3": {"Vzz_1e21_V_per_m2": 1.72, "asymmetry": 0.18}, "C4": {"Vzz_1e21_V_per_m2": 1.84, "asymmetry": 0.29}, "C5": {"Vzz_1e21_V_per_m2": 1.56, "asymmetry": 0.22}, "C6": {"Vzz_1e21_V_per_m2": 1.69, "asymmetry": 0.11}, "C7": {"Vzz_1e21_V_per_m2": 3.6, "asymmetry": 0.91}, "C8": {"Vzz_1e21_V_per_m2": 1.8, "asymmetry": 0.3}, "C9": {"Vzz_1e21_V_per_m2": 1.18, "asymmetry": 0.33}, "C10": {"Vzz_1e21_V_per_m2": 1.81, "asymmetry": 0.24}, "C11": {"Vzz_1e21_V_per_m2": 1.94, "asymmetry": 0.36}, "C12": {"Vzz_1e21_V_per_m2": -2.89, "asymmetry": 0.08}, "C13": {"Vzz_1e21_V_per_m2": 1.88, "asymmetry": 0.38}, "C14": {"Vzz_1e21_V_per_m2": 1.71, "asymmetry": 0.12}, "C15": {"Vzz_1e21_V_per_m2": 1.96, "asymmetry": 0.2}, "C16": {"Vzz_1e21_V_per_m2": 1.21, "asymmetry": 0.57}, "O": {"Vzz_1e21_V_per_m2": -16.6, "asymmetry": 0.14, "isotope": "17O", "quadrupole_coupling_size_MHz": 10.3, "highest_NQR_line_MHz": 3.07}}}, "structure": {"cell": {"a": 6.981, "b": 9.975, "c": 10.367, "alpha": 63.28, "beta": 76.28, "gamma": 72.23}, "sites": [["N", "2i", -0.0022, 0.1283, 0.1284], ["N", "2i", 0.1845, 0.8638, 0.7873], ["H", "2i", 0.0488, 0.7226, 0.3205], ["H", "2i", 0.0555, 0.4626, 0.1148], ["H", "2i", 0.0819, 0.9156, 0.3983], ["H", "2i", 0.0585, 0.3764, 0.4011], ["H", "2i", 0.1105, 0.0977, 0.3561], ["H", "2i", 0.3303, 0.6064, 0.4721], ["H", "2i", 0.3436, 0.7312, 0.1009], ["H", "2i", 0.3332, 0.4693, 0.9343], ["H", "2i", 0.331, 0.249, 0.5334], ["H", "2i", 0.3415, 0.2351, 0.1188], ["H", "2i", 0.3864, 0.1115, 0.9879], ["H", "2i", 0.4036, 0.8514, 0.2764], ["H", "2i", 0.3937, 0.3028, 0.2361], ["H", "2i", 0.419, 0.105, 0.293], ["H", "2i", 0.569, 0.5099, 0.6795], ["Fe", "2i", 0.24, 0.3727, 0.7443], ["C", "2i", 0.0109, 0.0188, 0.4198], ["C", "2i", 0.0484, 0.8171, 1.0057], ["C", "2i", 0.0737, 0.5914, 0.6527], ["C", "2i", 0.0752, 0.5463, 0.8042], ["C", "2i", 0.0926, 0.2375, 0.7252], ["C", "2i", 0.1122, 0.1899, 0.8751], ["C", "2i", 0.1912, 0.9117, 0.637], ["C", "2i", 0.2784, 0.5807, 0.5856], ["C", "2i", 0.2618, 0.7747, 0.0086], ["C", "2i", 0.2805, 0.508, 0.8307], ["C", "2i", 0.2911, 0.2245, 0.6477], ["C", "2i", 0.3459, 0.8058, 0.8674], ["C", "2i", 0.3238, 0.1505, 0.8881], ["C", "2i", 0.4058, 0.5291, 0.6957], ["C", "2i", 0.4335, 0.1709, 0.7487], ["C", "2i", 0.4397, 0.2103, 0.198], ["O", "2i", 0.3511, 0.8963, 0.5618]], "relaxed_in": "r²SCAN+rVV10", "starting_structure": "a measured one from the Crystallography Open Database"}, "ground_state": {"method": "r²SCAN+rVV10", "program": "dft", "energy_above_hull_meV_per_atom": 214, "magnetic_order": "none"}, "notes_on_the_results": {"notes": ["By Löwdin's projections, N1's p orbital along the axis of Vzz holds 0.98 electrons, and the two across it 1.41 each on average; N2's p orbital along the axis of Vzz holds 1.48 electrons, and the two across it 1.14 each on average. These counts move charge from anions to cations, so they compare only between sites with like neighbours, and to about 0.03 electron. In our tests such counts followed large changes of a gradient, but not always those of about 10%.", "Where the asymmetry is near 1, Vzz's sign and axis say little.", "The remaining notes are on the crystal's structure and ground state.", "The crystal's relaxation moved far from the starting structure.", "Its volume ends 8% smaller than in the measured structure from which it began. The calculation leaves out thermal and zero-point expansion."]}, "run_times": {"this_property": ["r²SCAN+rVV10 single point with electric field gradients (70 atoms, 72 k-points): 27 s on 16 vCPUs (AMD EPYC).", "r²SCAN+rVV10 single point (70 atoms, 72 k-points): 49 s on 16 vCPUs (AMD EPYC).", "Together these used 20 vCPU-minutes."]}}